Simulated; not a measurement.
{"material": "amorphous Lu₀.₇Si₀.₃O₁.₆₅ on InGaAs₂", "family": "amorphous insulators on silicon, germanium and other cubic channels", "design": {"channel": "InGaAs2", "host": "Lu", "guest": "Si", "share": 0.3, "nitrogen": 0}, "what": "one periodic stack of amorphous Lu₀.₇Si₀.₃O₁.₆₅ and InGaAs₂(001), with two interfaces", "formula": "Ga24In24Lu38As40O101Si16", "method": "A stack is periodic, with two abrupt interfaces on InGaAs₂(001), and has no native oxide, interlayer, hydrogen or fixed charge. Both of the channel's faces end in Ga and In. The insulator has just enough extra anions to take the electrons of the faces' cut bonds. The channel is an unstrained, ordered cell of eight atoms, and not a random alloy. The insulator was melted and quenched between the faces by the learned potential PET-MAD, with every mass set to 25 u, under restraints that keep the channel whole, its back bonds free of anions, the anions apart and the film unpolarised. Then r²SCAN relaxed it for up to about eight steps at one k-point, with the channel's inner planes held, and lined up the two sides by the potentials at their atoms. The insulator's edges are medians over 6 cells of the glass alone, which PET-MAD quenched and r²SCAN relaxed. They are from PBE0 with 1/ε∞ of exact exchange, in one snapshot of PET-MAD's zero-point and 300 K vibrations. The channel's edges are HSE06's at r²SCAN's lattice, with the valence edge raised as spin–orbit coupling raises r²SCAN's. The code is our DFT code, but for the channel's lattice and spin–orbit shift and the glass's ε∞, which are VASP's.", "check_against_measurements": {"summary": "This method failed its check, against internal photoemission from one group on 12 channels and photoemission from seven groups on silicon. Between channels, a change in the insulator's conduction edge over the channel's valence edge was 0.68 eV off (root mean square), where 0.5 was allowed and predicting no change gives 0.70. A change of insulator was 0.69 eV off for electrons, against 0.64, and 0.87 for holes, against 0.92. Without silica, both were about twice as far off as predicting no change. Against internal photoemission, the conduction edges of insulators other than silica lay 0.5 eV too low on silicon, on average, and 0.5 eV too high on germanium. Barriers for holes were 0.7 eV too high on average, and Al₂O₃'s and HfO₂'s on silicon 0.9 to 2.3 eV too high. Nine of the alloy channels weren't compared, SiGe among them. The channel's gap, which the barrier for electrons subtracts, is unchecked, as are the density, the permittivity and the bonds.", "properties": {}}, "caveats": ["The potential feels no long-range field, and it sets where the ions near the interface end up, and so the interface's dipole. Melting eight pairs again in r²SCAN moved their mean barriers by up to 0.7 eV, and the standard errors leave that out.", "A stack has a gap if r²SCAN gives it over 0.3 eV at its one k-point. The others are averaged in, and the mean is unsound if they are the majority.", "By our own rule, a cell is partly crystallised if its cations' strongest Bragg peak is over half a perfect crystal's. Glassy ones have 0.15 to 0.4 of it, and some lie between.", "The hybrid's gaps of these glasses can miss those of real films by about 2 eV either way. Silica's is 9.9 eV against a measured 8.9 (Afanas'ev and Stesmans, 2000)."], "this_stack": {"electron_barrier_ev": 3.265, "hole_barrier_ev": 2.804, "r2scan_gap_at_one_k_point_ev": 1.53}, "mean_of_all_stacks": {"electron_barrier_ev": 3.124, "hole_barrier_ev": 2.944, "percent_with_a_gap": 100.0}, "partly_crystallised": false, "strongest_bragg_peak_of_the_cations": 0.193, "mean_atom_of_the_channel_faces": {"bonds_to_insulator_anions": 2.125, "bonds_to_insulator_cations": 0.0, "bonds_along_the_face": 0.0, "share_with_under_four_bonds": 0.0}, "largest_force_left_ev_angstrom": 0.273, "quench_ps": 13.8, "structure_from_learned_potential": {"lattice_angstrom": [[11.782, 0.0, 0.0], [0.0, 11.782, 0.0], [0.0, 0.0, 31.794]], "sites_fractional": [["Ga", 0.9773, 0.9799, 0.4657], ["In", 0.2706, 0.2559, 0.4505], ["Ga", 0.0232, 0.5073, 0.4565], ["In", 0.2296, 0.7358, 0.4673], ["Ga", 0.5105, 0.037, 0.4564], ["In", 0.7207, 0.2705, 0.4613], ["Ga", 0.467, 0.4672, 0.4666], ["In", 0.7622, 0.7773, 0.4702], ["As", 0.1209, 0.3757, 0.4107], ["As", 0.3898, 0.1265, 0.4051], ["As", 0.1048, 0.8687, 0.4186], ["As", 0.3835, 0.6274, 0.4232], ["As", 0.6001, 0.3895, 0.4128], ["As", 0.8848, 0.1425, 0.4234], ["As", 0.6125, 0.8759, 0.4208], ["As", 0.8842, 0.6344, 0.4204], ["Ga", 0.9981, 0.2502, 0.3698], ["In", 0.2415, 0.9916, 0.3699], ["Ga", 0.9977, 0.7484, 0.3697], ["In", 0.2588, 0.5093, 0.3699], ["Ga", 0.5043, 0.256, 0.3655], ["In", 0.7525, 0.0043, 0.3739], ["Ga", 0.5008, 0.7497, 0.3727], ["In", 0.7547, 0.5079, 0.3711], ["As", 0.1151, 0.125, 0.3242], ["As", 0.385, 0.375, 0.3242], ["As", 0.1151, 0.625, 0.3242], ["As", 0.385, 0.875, 0.3242], ["As", 0.6151, 0.125, 0.3242], ["As", 0.885, 0.375, 0.3242], ["As", 0.6151, 0.625, 0.3242], ["As", 0.885, 0.875, 0.3242], ["Ga", 0.0, 0.0, 0.2779], ["In", 0.25, 0.25, 0.2779], ["Ga", 0.0, 0.5, 0.2779], ["In", 0.25, 0.75, 0.2779], ["Ga", 0.5, 0.0, 0.2779], ["In", 0.75, 0.25, 0.2779], ["Ga", 0.5, 0.5, 0.2779], ["In", 0.75, 0.75, 0.2779], ["As", 0.1151, 0.375, 0.2316], ["As", 0.385, 0.125, 0.2316], ["As", 0.1151, 0.875, 0.2316], ["As", 0.385, 0.625, 0.2316], ["As", 0.6151, 0.375, 0.2316], ["As", 0.885, 0.125, 0.2316], ["As", 0.6151, 0.875, 0.2316], ["As", 0.885, 0.625, 0.2316], ["Ga", 0.0, 0.25, 0.1853], ["In", 0.25, 0.0, 0.1853], ["Ga", 0.0, 0.75, 0.1853], ["In", 0.25, 0.5, 0.1853], ["Ga", 0.5, 0.25, 0.1853], ["In", 0.75, 0.0, 0.1853], ["Ga", 0.5, 0.75, 0.1853], ["In", 0.75, 0.5, 0.1853], ["As", 0.1151, 0.125, 0.139], ["As", 0.385, 0.375, 0.139], ["As", 0.1151, 0.625, 0.139], ["As", 0.385, 0.875, 0.139], ["As", 0.6151, 0.125, 0.139], ["As", 0.885, 0.375, 0.139], ["As", 0.6151, 0.625, 0.139], ["As", 0.885, 0.875, 0.139], ["Ga", 0.0024, 0.9967, 0.0926], ["In", 0.2471, 0.2505, 0.0938], ["Ga", 0.9929, 0.5117, 0.0922], ["In", 0.2427, 0.7543, 0.091], ["Ga", 0.5029, 0.0028, 0.093], ["In", 0.7459, 0.2506, 0.0919], ["Ga", 0.4999, 0.506, 0.0934], ["In", 0.751, 0.7454, 0.0879], ["As", 0.1074, 0.3813, 0.0518], ["As", 0.3917, 0.1354, 0.0482], ["As", 0.1243, 0.89, 0.0418], ["As", 0.3784, 0.6225, 0.0466], ["As", 0.6221, 0.3935, 0.0452], ["As", 0.87, 0.105, 0.049], ["As", 0.6061, 0.8732, 0.0426], ["As", 0.8911, 0.6276, 0.0331], ["Ga", 0.993, 0.2416, 0.0157], ["In", 0.3096, 0.9827, 0.9985], ["Ga", 0.9954, 0.7943, 0.9909], ["In", 0.2514, 0.484, 0.0038], ["Ga", 0.4749, 0.2965, 0.0052], ["In", 0.7532, 0.971, 0.9932], ["Ga", 0.4791, 0.7509, 0.9985], ["In", 0.7908, 0.4508, 0.9896], ["Lu", 0.5441, 0.7265, 0.7581], ["O", 0.3846, 0.9366, 0.873], ["O", 0.8902, 0.3026, 0.9777], ["O", 0.0948, 0.3526, 0.5619], ["O", 0.5156, 0.5331, 0.5975], ["O", 0.4367, 0.7551, 0.6983], ["Lu", 0.9604, 0.9118, 0.8985], ["O", 0.6108, 0.9301, 0.6926], ["O", 0.7712, 0.3846, 0.7678], ["Lu", 0.7578, 0.8221, 0.6884], ["O", 0.759, 0.4765, 0.5939], ["O", 0.4489, 0.4503, 0.8883], ["O", 0.0493, 0.2762, 0.7911], ["O", 0.9255, 0.5612, 0.8942], ["O", 0.0664, 0.7685, 0.9387], ["O", 0.3732, 0.5368, 0.6704], ["Lu", 0.0928, 0.2394, 0.8553], ["Si", 0.9906, 0.9688, 0.7037], ["O", 0.295, 0.0814, 0.7457], ["O", 0.8897, 0.8918, 0.9637], ["Lu", 0.7522, 0.0646, 0.5272], ["Si", 0.7529, 0.1035, 0.8451], ["O", 0.4954, 0.1664, 0.724], ["Si", 0.8627, 0.4428, 0.8864], ["O", 0.8958, 0.824, 0.8446], ["O", 0.6269, 0.755, 0.8178], ["O", 0.2133, 0.228, 0.9149], ["O", 0.4125, 0.6399, 0.793], ["Si", 0.3554, 0.1925, 0.7252], ["Lu", 0.3523, 0.096, 0.8946], ["Lu", 0.3263, 0.9012, 0.7365], ["O", 0.6367, 0.9313, 0.5418], ["O", 0.9916, 0.8579, 0.7348], ["Lu", 0.3978, 0.3686, 0.6492], ["Si", 0.1052, 0.3088, 0.6109], ["O", 0.2172, 0.7449, 0.7334], ["Lu", 0.2474, 0.7037, 0.8029], ["Lu", 0.5949, 0.3435, 0.8932], ["O", 0.5724, 0.2621, 0.9602], ["O", 0.3794, 0.9081, 0.5766], ["O", 0.9578, 0.4164, 0.497], ["O", 0.3613, 0.8276, 0.9712], ["O", 0.8729, 0.6599, 0.6825], ["O", 0.1132, 0.0234, 0.6917], ["O", 0.2303, 0.1038, 0.8425], ["O", 0.6697, 0.1854, 0.6548], ["Lu", 0.0915, 0.6189, 0.9051], ["O", 0.0238, 0.1153, 0.914], ["O", 0.4859, 0.899, 0.7722], ["O", 0.6267, 0.1233, 0.482], ["Si", 0.1747, 0.9793, 0.83], ["O", 0.5207, 0.5018, 0.5203], ["O", 0.7682, 0.0158, 0.6025], ["O", 0.3328, 0.949, 0.6714], ["Si", 0.5633, 0.1327, 0.9407], ["Si", 0.0071, 0.3928, 0.6923], ["O", 0.8801, 0.6479, 0.7724], ["O", 0.6486, 0.7701, 0.6273], ["Si", 0.3259, 0.7801, 0.5676], ["O", 0.243, 0.8904, 0.8004], ["Lu", 0.3074, 0.3027, 0.5535], ["Si", 0.5913, 0.7172, 0.9131], ["O", 0.4589, 0.3113, 0.5888], ["O", 0.0665, 0.0262, 0.8025], ["O", 0.4059, 0.6858, 0.5421], ["Lu", 0.7876, 0.6786, 0.8327], ["Lu", 0.8306, 0.5166, 0.5337], ["O", 0.6604, 0.5626, 0.7885], ["O", 0.757, 0.8897, 0.7528], ["Lu", 0.781, 0.5544, 0.7308], ["O", 0.519, 0.1717, 0.8927], ["Lu", 0.2352, 0.0144, 0.5294], ["Lu", 0.6231, 0.0099, 0.752], ["O", 0.8383, 0.0417, 0.8788], ["O", 0.6449, 0.8412, 0.9048], ["O", 0.1012, 0.7472, 0.6514], ["Si", 0.0839, 0.8085, 0.6062], ["Lu", 0.9012, 0.9372, 0.7892], ["Lu", 0.6196, 0.3736, 0.5701], ["O", 0.2628, 0.8312, 0.5198], ["O", 0.8467, 0.9265, 0.492], ["O", 0.725, 0.3687, 0.515], ["O", 0.6933, 0.0863, 0.9465], ["O", 0.236, 0.3361, 0.619], ["Lu", 0.1189, 0.1421, 0.7494], ["Lu", 0.0215, 0.236, 0.5147], ["Si", 0.6063, 0.2311, 0.6985], ["Lu", 0.0325, 0.6747, 0.7336], ["O", 0.0747, 0.1759, 0.6166], ["O", 0.0217, 0.2677, 0.7102], ["Lu", 0.8647, 0.2326, 0.7531], ["Si", 0.6624, 0.1019, 0.615], ["O", 0.5914, 0.3918, 0.8284], ["Lu", 0.5271, 0.6321, 0.6547], ["Lu", 0.8892, 0.5371, 0.633], ["O", 0.6999, 0.1853, 0.7319], ["Lu", 0.9577, 0.0296, 0.6031], ["O", 0.6485, 0.659, 0.7066], ["O", 0.0844, 0.4894, 0.7138], ["O", 0.3122, 0.1218, 0.5765], ["O", 0.0264, 0.3952, 0.6397], ["O", 0.6476, 0.1753, 0.5708], ["Lu", 0.1325, 0.5529, 0.5525], ["Si", 0.7024, 0.4391, 0.806], ["Lu", 0.4825, 0.885, 0.6462], ["O", 0.1974, 0.3844, 0.8482], ["Si", 0.1386, 0.1336, 0.9422], ["O", 0.5426, 0.0377, 0.6192], ["Lu", 0.2736, 0.687, 0.6728], ["O", 0.9677, 0.5721, 0.5748], ["O", 0.3743, 0.7355, 0.6179], ["O", 0.9047, 0.9492, 0.665], ["O", 0.9049, 0.1431, 0.5506], ["Lu", 0.7466, 0.8195, 0.5751], ["O", 0.1322, 0.9426, 0.6004], ["O", 0.1811, 0.7275, 0.5782], ["O", 0.7301, 0.2241, 0.869], ["O", 0.5752, 0.6804, 0.9618], ["O", 0.4572, 0.0573, 0.9551], ["O", 0.7628, 0.4087, 0.9215], ["O", 0.2246, 0.0232, 0.9409], ["O", 0.5583, 0.3535, 0.6858], ["O", 0.7996, 0.4698, 0.8415], ["Lu", 0.2393, 0.071, 0.6387], ["Lu", 0.5111, 0.5784, 0.8445], ["Si", 0.4357, 0.5565, 0.5565], ["O", 0.3271, 0.2064, 0.6754], ["O", 0.19, 0.5151, 0.943], ["O", 0.9519, 0.8323, 0.5895], ["O", 0.1225, 0.588, 0.7876], ["O", 0.9416, 0.068, 0.7355], ["O", 0.3742, 0.3559, 0.4871], ["Lu", 0.2909, 0.8184, 0.9068], ["O", 0.1244, 0.5978, 0.4884], ["O", 0.2016, 0.2066, 0.5074], ["O", 0.3601, 0.3644, 0.9753], ["Lu", 0.4866, 0.0444, 0.5554], ["O", 0.659, 0.6186, 0.8858], ["O", 0.1332, 0.9123, 0.8721], ["Lu", 0.8499, 0.2002, 0.9213], ["O", 0.2255, 0.683, 0.8697], ["O", 0.9446, 0.3308, 0.8836], ["Lu", 0.1679, 0.4156, 0.7805], ["O", 0.3989, 0.0328, 0.4968], ["O", 0.3103, 0.496, 0.5587], ["O", 0.8733, 0.4282, 0.6917], ["O", 0.7615, 0.6896, 0.5267], ["Lu", 0.549, 0.8891, 0.8499], ["O", 0.6444, 0.0325, 0.8276], ["O", 0.2861, 0.2948, 0.7491], ["O", 0.8312, 0.117, 0.8032], ["O", 0.0678, 0.0402, 0.5052], ["O", 0.4647, 0.7212, 0.8883], ["Lu", 0.2901, 0.3992, 0.9087], ["O", 0.1121, 0.1681, 0.9892]]}, "structure_after_r2scan": {"lattice_angstrom": [[11.782, 0.0, 0.0], [0.0, 11.782, 0.0], [0.0, 0.0, 31.794]], "sites_fractional": [["Ga", 0.983, 0.9733, 0.465], ["In", 0.2723, 0.2504, 0.4517], ["Ga", 0.0288, 0.5019, 0.4577], ["In", 0.2342, 0.7291, 0.4692], ["Ga", 0.5149, 0.031, 0.4579], ["In", 0.7228, 0.2609, 0.4625], ["Ga", 0.4715, 0.4598, 0.4688], ["In", 0.7663, 0.7709, 0.4722], ["As", 0.1229, 0.3702, 0.4111], ["As", 0.3932, 0.1219, 0.4064], ["As", 0.1095, 0.8615, 0.419], ["As", 0.3884, 0.6227, 0.4246], ["As", 0.6024, 0.3825, 0.4142], ["As", 0.8865, 0.1369, 0.4233], ["As", 0.6153, 0.8701, 0.4222], ["As", 0.8875, 0.6295, 0.4216], ["Ga", 0.9969, 0.2481, 0.3699], ["In", 0.2416, 0.9905, 0.3706], ["Ga", 0.9974, 0.7459, 0.3701], ["In", 0.2591, 0.5084, 0.371], ["Ga", 0.5029, 0.2542, 0.3661], ["In", 0.7509, 0.0012, 0.3745], ["Ga", 0.5006, 0.7482, 0.3732], ["In", 0.7536, 0.5057, 0.3722], ["As", 0.1151, 0.125, 0.3242], ["As", 0.385, 0.375, 0.3242], ["As", 0.1151, 0.625, 0.3242], ["As", 0.385, 0.875, 0.3242], ["As", 0.6151, 0.125, 0.3242], ["As", 0.885, 0.375, 0.3242], ["As", 0.6151, 0.625, 0.3242], ["As", 0.885, 0.875, 0.3242], ["Ga", 0.0, 0.0, 0.2779], ["In", 0.25, 0.25, 0.2779], ["Ga", 0.0, 0.5, 0.2779], ["In", 0.25, 0.75, 0.2779], ["Ga", 0.5, 0.0, 0.2779], ["In", 0.75, 0.25, 0.2779], ["Ga", 0.5, 0.5, 0.2779], ["In", 0.75, 0.75, 0.2779], ["As", 0.1151, 0.375, 0.2316], ["As", 0.385, 0.125, 0.2316], ["As", 0.1151, 0.875, 0.2316], ["As", 0.385, 0.625, 0.2316], ["As", 0.6151, 0.375, 0.2316], ["As", 0.885, 0.125, 0.2316], ["As", 0.6151, 0.875, 0.2316], ["As", 0.885, 0.625, 0.2316], ["Ga", 0.0, 0.25, 0.1853], ["In", 0.25, 0.0, 0.1853], ["Ga", 0.0, 0.75, 0.1853], ["In", 0.25, 0.5, 0.1853], ["Ga", 0.5, 0.25, 0.1853], ["In", 0.75, 0.0, 0.1853], ["Ga", 0.5, 0.75, 0.1853], ["In", 0.75, 0.5, 0.1853], ["As", 0.1151, 0.125, 0.139], ["As", 0.385, 0.375, 0.139], ["As", 0.1151, 0.625, 0.139], ["As", 0.385, 0.875, 0.139], ["As", 0.6151, 0.125, 0.139], ["As", 0.885, 0.375, 0.139], ["As", 0.6151, 0.625, 0.139], ["As", 0.885, 0.875, 0.139], ["Ga", 0.999, 1.0, 0.0918], ["In", 0.2482, 0.2487, 0.0942], ["Ga", 0.9939, 0.5101, 0.0927], ["In", 0.2421, 0.7539, 0.0914], ["Ga", 0.504, 0.0035, 0.0925], ["In", 0.7533, 0.2415, 0.0909], ["Ga", 0.5023, 0.5027, 0.094], ["In", 0.7529, 0.7445, 0.0872], ["As", 0.1051, 0.3761, 0.0532], ["As", 0.3928, 0.1347, 0.0487], ["As", 0.1243, 0.8895, 0.0424], ["As", 0.3746, 0.6143, 0.0491], ["As", 0.6259, 0.3897, 0.047], ["As", 0.8634, 0.0908, 0.0464], ["As", 0.6078, 0.8708, 0.042], ["As", 0.8927, 0.623, 0.0341], ["Ga", 0.9913, 0.2301, 0.0197], ["In", 0.3135, 0.9762, 0.001], ["Ga", 0.9983, 0.7868, 0.9919], ["In", 0.2491, 0.4758, 0.0052], ["Ga", 0.4786, 0.2944, 0.0068], ["In", 0.7199, 0.9149, 0.9715], ["Ga", 0.4772, 0.7418, 0.0036], ["In", 0.7932, 0.4422, 0.9918], ["Lu", 0.5618, 0.7166, 0.7611], ["O", 0.3921, 0.9293, 0.8766], ["O", 0.893, 0.2963, 0.9808], ["O", 0.1015, 0.3379, 0.5651], ["O", 0.5188, 0.5163, 0.6007], ["O", 0.449, 0.7421, 0.7017], ["Lu", 0.9742, 0.9045, 0.9005], ["O", 0.6193, 0.9165, 0.6958], ["O", 0.7792, 0.3708, 0.7707], ["Lu", 0.7685, 0.8086, 0.6906], ["O", 0.7655, 0.4663, 0.5961], ["O", 0.4575, 0.4456, 0.8909], ["O", 0.0544, 0.2624, 0.7941], ["O", 0.9284, 0.553, 0.8954], ["O", 0.0762, 0.7608, 0.9408], ["O", 0.3815, 0.5233, 0.6733], ["Lu", 0.0971, 0.2303, 0.8585], ["Si", 0.0006, 0.9554, 0.7067], ["O", 0.306, 0.0682, 0.7482], ["O", 0.89, 0.8738, 0.9622], ["Lu", 0.7612, 0.0534, 0.5284], ["Si", 0.7603, 0.0906, 0.8489], ["O", 0.5054, 0.1563, 0.7278], ["Si", 0.8675, 0.4321, 0.8892], ["O", 0.9087, 0.8111, 0.8481], ["O", 0.6397, 0.7419, 0.8237], ["O", 0.2181, 0.2222, 0.9179], ["O", 0.4264, 0.6357, 0.7966], ["Si", 0.365, 0.1804, 0.728], ["Lu", 0.3553, 0.0892, 0.897], ["Lu", 0.3396, 0.8877, 0.7389], ["O", 0.6484, 0.9192, 0.5439], ["O", 0.001, 0.8443, 0.7379], ["Lu", 0.4088, 0.3565, 0.65], ["Si", 0.1145, 0.2953, 0.6139], ["O", 0.2271, 0.7336, 0.7362], ["Lu", 0.2585, 0.6925, 0.8052], ["Lu", 0.6013, 0.3351, 0.8951], ["O", 0.5772, 0.2574, 0.9626], ["O", 0.3903, 0.8943, 0.5788], ["O", 0.9721, 0.4127, 0.5005], ["O", 0.3631, 0.8198, 0.9745], ["O", 0.8861, 0.6461, 0.6867], ["O", 0.1231, 0.0101, 0.6951], ["O", 0.2362, 0.0948, 0.8444], ["O", 0.6785, 0.1717, 0.6578], ["Lu", 0.0965, 0.6124, 0.9054], ["O", 0.0296, 0.1063, 0.9167], ["O", 0.4992, 0.8882, 0.7778], ["O", 0.6308, 0.1152, 0.485], ["Si", 0.1844, 0.9684, 0.8322], ["O", 0.5265, 0.4883, 0.5231], ["O", 0.7781, 0.0023, 0.6062], ["O", 0.3435, 0.9362, 0.6741], ["Si", 0.5643, 0.1289, 0.9429], ["Si", 0.0138, 0.3767, 0.695], ["O", 0.8922, 0.6348, 0.7765], ["O", 0.6597, 0.7562, 0.6306], ["Si", 0.3336, 0.7675, 0.57], ["O", 0.2552, 0.8802, 0.8032], ["Lu", 0.3148, 0.2899, 0.5551], ["Si", 0.5965, 0.7078, 0.9187], ["O", 0.4682, 0.2944, 0.5892], ["O", 0.0734, 0.0111, 0.8057], ["O", 0.4124, 0.672, 0.5447], ["Lu", 0.8029, 0.6642, 0.8369], ["Lu", 0.8393, 0.5081, 0.5357], ["O", 0.6704, 0.5519, 0.7912], ["O", 0.763, 0.8719, 0.756], ["Lu", 0.7936, 0.5412, 0.7341], ["O", 0.5191, 0.1687, 0.8952], ["Lu", 0.2415, 0.0038, 0.53], ["Lu", 0.6346, 0.9993, 0.7541], ["O", 0.8427, 0.0284, 0.8835], ["O", 0.6496, 0.8372, 0.9154], ["O", 0.1102, 0.7328, 0.6541], ["Si", 0.0928, 0.7942, 0.6087], ["Lu", 0.9088, 0.9214, 0.7917], ["Lu", 0.6284, 0.3607, 0.5711], ["O", 0.2692, 0.8205, 0.5225], ["O", 0.8541, 0.9184, 0.4919], ["O", 0.736, 0.3576, 0.5165], ["O", 0.6928, 0.0795, 0.9471], ["O", 0.2458, 0.3214, 0.6215], ["Lu", 0.1295, 0.1278, 0.7526], ["Lu", 0.0282, 0.2257, 0.5167], ["Si", 0.6159, 0.2192, 0.7013], ["Lu", 0.0425, 0.662, 0.736], ["O", 0.083, 0.1629, 0.6209], ["O", 0.0297, 0.2516, 0.7129], ["Lu", 0.8756, 0.2186, 0.7569], ["Si", 0.6727, 0.0896, 0.6176], ["O", 0.596, 0.3818, 0.8303], ["Lu", 0.5379, 0.6169, 0.6582], ["Lu", 0.8966, 0.5242, 0.6356], ["O", 0.71, 0.1733, 0.7346], ["Lu", 0.9668, 0.0172, 0.6061], ["O", 0.6612, 0.645, 0.7093], ["O", 0.0881, 0.4721, 0.7189], ["O", 0.3179, 0.1082, 0.5782], ["O", 0.0376, 0.3833, 0.643], ["O", 0.6602, 0.1637, 0.5737], ["Lu", 0.1373, 0.538, 0.5531], ["Si", 0.7083, 0.4263, 0.808], ["Lu", 0.4924, 0.8715, 0.6478], ["O", 0.2019, 0.3749, 0.8509], ["Si", 0.1433, 0.1286, 0.9455], ["O", 0.5531, 0.0244, 0.6212], ["Lu", 0.2843, 0.6746, 0.6754], ["O", 0.9754, 0.5599, 0.5779], ["O", 0.3836, 0.7229, 0.6205], ["O", 0.9147, 0.9341, 0.6681], ["O", 0.9157, 0.1282, 0.5529], ["Lu", 0.7567, 0.8078, 0.5782], ["O", 0.1405, 0.9284, 0.6035], ["O", 0.1892, 0.7135, 0.5805], ["O", 0.7376, 0.2124, 0.872], ["O", 0.577, 0.6724, 0.9672], ["O", 0.4606, 0.0518, 0.9581], ["O", 0.7677, 0.3996, 0.9241], ["O", 0.229, 0.018, 0.9441], ["O", 0.5674, 0.3412, 0.6881], ["O", 0.8032, 0.4568, 0.8444], ["Lu", 0.2489, 0.0579, 0.6412], ["Lu", 0.5247, 0.5719, 0.8473], ["Si", 0.4409, 0.5426, 0.5592], ["O", 0.3385, 0.1942, 0.6782], ["O", 0.1924, 0.5087, 0.944], ["O", 0.9603, 0.8182, 0.5924], ["O", 0.1333, 0.5763, 0.7909], ["O", 0.9496, 0.053, 0.7388], ["O", 0.3755, 0.3503, 0.4883], ["Lu", 0.298, 0.8093, 0.9097], ["O", 0.13, 0.5917, 0.4897], ["O", 0.2086, 0.1978, 0.5089], ["O", 0.363, 0.3615, 0.9772], ["Lu", 0.4943, 0.0337, 0.5576], ["O", 0.6691, 0.6138, 0.892], ["O", 0.147, 0.9024, 0.8751], ["Lu", 0.8546, 0.1885, 0.9258], ["O", 0.2371, 0.6728, 0.8723], ["O", 0.9499, 0.3209, 0.8874], ["Lu", 0.1732, 0.4027, 0.7826], ["O", 0.4057, 0.0225, 0.4987], ["O", 0.3156, 0.4823, 0.5615], ["O", 0.8801, 0.412, 0.694], ["O", 0.7728, 0.681, 0.5285], ["Lu", 0.5495, 0.879, 0.8493], ["O", 0.6508, 0.0202, 0.8321], ["O", 0.2936, 0.2806, 0.7526], ["O", 0.8378, 0.1005, 0.8066], ["O", 0.0759, 0.0322, 0.5039], ["O", 0.4756, 0.717, 0.8916], ["Lu", 0.297, 0.3943, 0.9102], ["O", 0.1143, 0.164, 0.9922]]}, "definitions": "The barrier for holes is the channel's valence edge less the insulator's, and that for electrons is the insulator's conduction edge less the channel's. By our own rule, the glass's valence edge passes over one filled level for every 20 anions, which in oxides usually puts it 0.2 to 0.7 eV under the highest, and with nitrogen can put it further. Its conduction edge passes over up to as many empty levels that are spread over fewer than ten atoms.", "run_times": ["r²SCAN and HSE06 on the channel's crystal in our DFT code (8 atoms): 279 s on 16 vCPUs (AMD EPYC).", "melt, quench and vibrations of the glass with PET-MAD, 6 runs (106 atoms): 915 to 2,769 s each on 4 vCPUs (AMD EPYC, Intel Xeon).", "r²SCAN relaxation of the glass in our DFT code, 6 runs (106 atoms): 252 to 762 s each on 16 vCPUs (AMD EPYC, Intel Xeon).", "levels of the glass in our DFT code, once with HSE06 and twice with dielectric-dependent PBE0, 6 runs (106 atoms): 599 to 794 s each on 16 vCPUs (Intel Xeon).", "melt and quench of the insulator on the channel with PET-MAD, 10 runs (243 atoms): 1,129 to 1,795 s each on 16 vCPUs (AMD EPYC).", "r²SCAN relaxation of the stack in our DFT code, 10 runs (243 atoms): 319 to 758 s each on 16 vCPUs (AMD EPYC, Intel Xeon)."]}